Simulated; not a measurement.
{"formula": "ZnFeAlO4", "space_group": "Imma", "property": "electronic permittivity and Born charges", "method": {"name": "HSE06 perturbation theory, with the ions held, on the structure from r²SCAN+U (U = 2.5 eV on Fe), in its magnetic order", "program": "dft", "known_error": "In our tests of HSE06 on 15 magnetic insulators, beside four in which it gave no value or didn't finish, the electronic permittivity was typically 6% from the measured one, and no crystal's mean error was much over 10%, except in two compounds of Eu, whose values were 20 and 51% too high."}, "notes": ["The indices and the reflectance, at normal incidence, hold well below the gap and above the vibrations, and the polarisability is by Clausius and Mossotti's relation. A single permittivity is a mean over directions, and the single index and the reflectance follow from the mean electronic permittivity. The principal indices are listed lowest first, and the birefringence is their spread.", "Tensors have x along a and y in the plane of a and b, and a Born tensor is that of the atom at its site's listed position, with a row for each direction of the field. An element's sites are numbered in the structure's order.", "The structure's stability wasn't tested in HSE06.", "The remaining notes are on the crystal's structure and ground state.", "In our tests on oxides, the gap in r²SCAN with a U missed measured ones by 0.5 eV on average, and was about as often too wide as too narrow.", "r²SCAN+U can choose the wrong magnetic order, or give one to a crystal that really has none."], "values": {"electronic_permittivity": 3.94, "refractive_index": 1.99, "principal_refractive_indices": [1.938, 1.984, 2.033], "birefringence": 0.096, "reflectance_below_the_gap": 0.109, "electronic_polarisability_Å3_per_formula_unit": 8.35, "electronic_permittivity_tensor": [[4.13, 0, 0], [0, 3.75, 0], [0, 0, 3.94]], "born_charges_e": [{"site": "Zn", "mean": 2.29, "tensor": [[2.17, 0, 0], [0, 2.39, 0], [0, 0, 2.3]]}, {"site": "Fe", "mean": 3.38, "tensor": [[4.14, 0, 0.52], [0, 2.7, 0], [0.36, 0, 3.3]]}, {"site": "Al", "mean": 2.95, "tensor": [[2.77, 0, 0], [0, 3.1, 0.7], [0, 0.8, 2.99]]}, {"site": "O1", "mean": -2.21, "tensor": [[-2.39, 0, 0], [0, -2.27, 0.11], [0, 0.1, -1.97]]}, {"site": "O2", "mean": -2.1, "tensor": [[-2.15, 0, 0.15], [0, -1.83, 0], [0.15, 0, -2.32]]}]}, "structure": {"cell": {"a": 5.88, "b": 5.791, "c": 8.305}, "sites": [["Zn", "4e", 0, 0.25, 0.6242], ["Fe", "4c", 0.25, 0.25, 0.25], ["Al", "4a", 0, 0, 0], ["O", "8h", 0, 0.0149, 0.2297], ["O", "8i", 0.2182, 0.25, 0.0064]], "relaxed_in": "r²SCAN+U (U = 2.5 eV on Fe)", "starting_structure": "a guess, made by putting other elements into another crystal's structure, and relaxing or resizing it with learned potentials"}, "ground_state": {"method": "r²SCAN+U", "program": "dft", "energy_above_hull_meV_per_atom": 13, "magnetic_order": "antiferromagnetic"}, "run_times": {"this_property": ["HSE06 single point (28 atoms, 3×3×3 k-mesh, spin-polarised): 35 s on 16 vCPUs (AMD EPYC).", "HSE06 DFPT permittivity and Born charges with their ground state (28 atoms, 3×3×3 k-mesh, further k-points of its own for the field's response, spin-polarised): 4.4 min on 32 vCPUs (AMD EPYC).", "Together these used 2.5 vCPU-hours."]}}